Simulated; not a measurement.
{"material": "amorphous SiO₂/largely crystalline HfO₂ with an oxide layer of 50% Gd and 50% Y", "family": "dipole layers between amorphous silica and largely crystalline hafnia", "design": {"dopant": "Y", "codopant": "Gd", "share": 50}, "added_cations_1e14_per_cm2": {"Gd": 3.63, "Y": 3.63}, "method": "Learned potentials made this structure. NEP89 quenched the two films, and PET-MAD relaxed them, and then, with every mass set to 25 u, melted the middle of the stack at 5000 K, held it at 3200 K for 4.5 ps, cooled it to 1400 K in 9 ps and then to 100 K, and relaxed it. r²SCAN in VASP at 420 eV (PAW, Γ point, dipole correction) then relaxed it for up to 12 steps, towards 0.12 eV/Å. Atoms tagged 0 stayed where the potentials put them, and those tagged 2 moved as one body. A threshold shift is the vacuum step of a blank, which is the same stack with a layer of HfO₂, less this stack's. The learned potential is poor for open 4f shells, so it melted Y in place of Gd, and only the DFT relaxation tells the two apart. There Gd is trivalent, with its 4f electrons held in the core, so their levels are left out of the gap. Our DFT code has no PAW file of Eu, Gd or Yb with 4f in the core, so VASP calculated these cells. The undoped ones are our DFT code's.", "check_against_measurements": "This method missed its check: for six elements, differences between mean shifts were 0.32 V off, where 0.25 was allowed and predicting no change gives 0.44. That supports a large change's direction, and not its size. The other quantities are unchecked. Measured with Gd alone, in other stacks: about −0.35 V from a cap of unknown dose, though +0.11 V without the gate's silicon overlayer (Caraveo-Frescas et al., Applied Physics Letters, 2012). Measured with Y alone, in other stacks: −0.14 V for 0.1 nm of its oxide, and −0.22 V for 0.7 nm (Zheng et al., IEEE Transactions on Electron Devices, 2022).", "limits": "There is no silicon channel, gate metal or fixed charge, and the layer was put at the interface by hand. The potentials have no explicit long-range electrostatics. PET-MAD's energies favour large dipoles more than r²SCAN's do, so it probably exaggerates differences between layers. The slab's free faces can set its gap. The melt's height is fixed by an assumed volume for each oxide, which the added thickness mostly repeats.", "note": "This is one small glass. Its step scatters from glass to glass by 0.6 to 1.2 V, depending on the layer, so only the mean of many is a prediction. A state's shares are of its weight inside VASP's PAW spheres, and another division would give other shares.", "zero_of_the_shifts": "The blank only adds HfO₂ to HfO₂, which should shift nothing, yet its vacuum step lies 0.26 ± 0.05 V from that of the stack with no layer, for an unknown cause. So the zero of these shifts is unsure by about that much, and those from the blank were mostly more negative than the measured ones.", "threshold_shift_of_all_cells_V": {"mean": -0.5, "standard_error": 0.072, "cells": 128, "mean_from_the_stack_with_no_layer": -0.236}, "r2SCAN": {"vacuum_step_hafnia_less_silica_eV": -0.534, "slab_gap_eV": 4.18, "highest_filled_state_shares": {"O": 0.95, "Si": 0.0, "Hf": 0.0, "Gd": 0.03, "Y": 0.01}, "lowest_empty_state_shares": {"O": 0.35, "Si": 0.17, "Hf": 0.07, "Gd": 0.38, "Y": 0.04}, "threshold_shift_V": -0.832, "largest_force_left_eV_per_angstrom": 0.15, "dopants": {"Gd": {"effective_coordination_number": 4.52, "oxygen_bond_angstrom": 2.22, "share_of_its_oxygens_on_Si": 0.7, "share_of_its_oxygens_on_Hf": 0.5}, "Y": {"effective_coordination_number": 5.63, "oxygen_bond_angstrom": 2.27, "share_of_its_oxygens_on_Si": 0.45, "share_of_its_oxygens_on_Hf": 0.5}}, "Si_O_Si_bridges": 39, "oxygens_on_one_Si": 18, "O_O_bonds": 0}, "structure_from_the_learned_potentials": {"cell_angstrom": [10.5, 10.5, 29.0], "elements": "O O O O O Si Si O Si Si Si Si O O O O O O Si O O O Si O Si Si O Si Si O O O O O O Si O O O O Si O O O O Si Si Si O O O Si Si Si O O O O O O O Si O O O Si O O Si Si O O Hf O O O Hf Hf O O O O Hf O O Hf O O Hf O Hf O O O Hf O O O O O Hf Hf O O O O O O O Hf O O O O O O O Hf Hf Hf Hf O O O O O Hf O O Hf Hf O O Hf Hf O O Hf Hf O Hf Hf O O O O O O Gd Y O Gd O O Y O Y O Y O Gd Gd O O", "tags": "00011101110100101100001110110011101000110001010010101100001001111000111112211211212111211122221112222112222221121112112221112222221211211211122111111111111111111111", "positions_angstrom": [[0.65, 7.372, 8.456], [7.923, 1.244, 8.684], [8.606, 9.774, 5.671], [1.553, 1.016, 11.21], [0.22, 1.405, 15.812], [7.475, 7.281, 9.752], [7.054, 9.508, 6.114], [6.492, 8.446, 10.238], [8.64, 2.644, 8.931], [7.528, 1.724, 15.313], [3.577, 5.791, 7.046], [1.589, 4.841, 16.322], [9.646, 9.429, 7.979], [1.666, 3.479, 5.119], [8.988, 7.778, 9.95], [0.365, 2.667, 7.218], [0.421, 7.338, 12.008], [1.722, 5.487, 10.865], [6.63, 6.561, 6.849], [2.725, 1.775, 6.741], [2.504, 6.864, 6.447], [7.392, 6.573, 8.294], [4.712, 8.554, 13.316], [1.336, 8.984, 14.914], [5.887, 9.779, 11.009], [6.426, 0.661, 8.422], [5.586, 0.346, 9.772], [8.19, 4.702, 11.1], [10.016, 9.482, 6.411], [9.395, 3.806, 5.347], [10.031, 1.992, 9.638], [7.238, 6.01, 10.746], [1.94, 6.373, 15.774], [0.58, 0.2, 6.228], [3.388, 7.753, 13.877], [1.262, 1.297, 7.231], [8.175, 3.65, 7.66], [7.003, 2.709, 5.42], [7.904, 3.401, 10.16], [4.357, 5.402, 10.693], [0.353, 3.848, 6.071], [1.536, 0.612, 8.659], [5.041, 6.431, 7.138], [1.057, 9.467, 18.019], [3.737, 4.37, 6.301], [0.437, 5.74, 11.805], [5.783, 1.675, 5.73], [3.136, 2.977, 5.736], [6.806, 0.054, 12.061], [4.432, 2.27, 5.002], [10.247, 4.212, 19.394], [7.929, 3.869, 6.073], [2.985, 4.894, 10.069], [0.592, 0.774, 9.947], [6.676, 9.743, 7.687], [6.801, 7.912, 5.944], [5.627, 1.62, 7.364], [6.175, 0.134, 5.288], [7.941, 2.743, 16.498], [0.434, 5.36, 6.688], [0.163, 8.031, 5.994], [10.184, 8.5, 9.185], [0.102, 9.702, 10.298], [9.69, 5.164, 10.87], [0.254, 4.974, 13.185], [0.928, 6.899, 6.9], [2.892, 5.455, 8.478], [7.207, 5.324, 5.962], [2.475, 7.822, 15.266], [2.662, 2.212, 11.628], [2.801, 3.243, 10.346], [1.891, 2.678, 12.991], [7.245, 8.869, 14.699], [1.553, 0.168, 21.985], [10.297, 8.274, 23.995], [6.802, 6.607, 20.299], [6.904, 7.897, 18.478], [3.3, 1.585, 22.468], [7.425, 0.128, 15.757], [8.974, 8.733, 13.888], [6.802, 0.215, 23.939], [3.343, 6.569, 20.272], [10.298, 6.834, 22.471], [10.332, 9.287, 20.245], [5.225, 9.664, 14.356], [8.604, 5.324, 19.911], [5.049, 7.948, 22.181], [6.835, 8.054, 16.402], [1.439, 0.117, 19.848], [4.095, 1.696, 12.183], [5.05, 9.421, 23.57], [8.56, 5.42, 21.985], [3.299, 0.216, 23.941], [8.546, 7.946, 22.183], [3.433, 7.836, 18.563], [2.048, 4.371, 17.866], [7.004, 4.159, 19.738], [6.796, 8.274, 23.998], [5.049, 2.7, 22.178], [6.801, 5.464, 23.94], [5.05, 4.171, 23.568], [1.54, 5.317, 19.784], [8.623, 9.115, 18.317], [10.302, 5.465, 23.945], [3.3, 5.466, 23.943], [3.3, 8.276, 23.995], [8.561, 0.168, 21.985], [1.552, 5.418, 21.986], [10.302, 0.214, 23.943], [1.506, 0.089, 16.377], [10.387, 1.324, 20.363], [8.55, 2.697, 22.183], [3.172, 4.055, 20.142], [8.632, 6.598, 18.371], [1.542, 6.901, 18.459], [1.549, 7.946, 22.184], [5.078, 6.623, 18.361], [10.247, 7.973, 18.77], [3.298, 6.836, 22.47], [6.797, 6.835, 22.471], [1.55, 9.421, 23.57], [8.405, 2.028, 13.971], [4.904, 3.843, 18.273], [3.293, 8.514, 16.505], [5.054, 0.172, 21.984], [10.302, 3.024, 23.992], [8.55, 9.42, 23.57], [6.798, 3.025, 23.994], [1.552, 2.697, 22.181], [1.552, 4.17, 23.57], [8.562, 0.011, 19.883], [3.302, 3.024, 23.994], [6.689, 1.305, 20.323], [5.102, 5.221, 19.806], [6.799, 1.587, 22.469], [10.339, 6.597, 20.374], [6.811, 9.309, 20.028], [8.553, 4.17, 23.569], [5.078, 10.447, 19.89], [3.276, 1.361, 20.3], [3.316, 2.701, 18.694], [10.301, 1.584, 22.468], [5.051, 5.421, 21.984], [3.194, 9.341, 19.86], [7.488, 4.271, 12.464], [5.916, 1.875, 14.895], [2.309, 3.797, 15.354], [4.882, 1.226, 18.226], [0.101, 3.191, 14.267], [6.73, 2.526, 18.383], [6.016, 7.558, 13.39], [5.594, 5.598, 12.377], [5.132, 9.138, 18.252], [4.559, 9.134, 11.799], [10.16, 2.648, 17.719], [8.61, 1.388, 18.504], [6.435, 2.233, 12.673], [1.666, 1.466, 18.154], [3.719, 2.573, 14.354], [3.216, 0.849, 15.806], [5.04, 10.324, 16.402], [0.188, 9.126, 12.869], [5.043, 3.915, 13.397], [0.021, 4.396, 16.233]]}, "structure_after_r2SCAN": {"cell_angstrom": [10.5, 10.5, 29.0], "elements": "O O O O O Si Si O Si Si Si Si O O O O O O Si O O O Si O Si Si O Si Si O O O O O O Si O O O O Si O O O O Si Si Si O O O Si Si Si O O O O O O O Si O O O Si O O Si Si O O Hf O O O Hf Hf O O O O Hf O O Hf O O Hf O Hf O O O Hf O O O O O Hf Hf O O O O O O O Hf O O O O O O O Hf Hf Hf Hf O O O O O Hf O O Hf Hf O O Hf Hf O O Hf Hf O Hf Hf O O O O O O Gd Y O Gd O O Y O Y O Y O Gd Gd O O", "tags": "00011101110100101100001110110011101000110001010010101100001001111000111112211211212111211122221112222112222221121112112221112222221211211211122111111111111111111111", "positions_angstrom": [[0.65, 7.372, 8.456], [7.923, 1.244, 8.684], [8.606, 9.774, 5.671], [1.489, 1.132, 11.257], [0.348, 1.868, 15.832], [7.504, 7.328, 9.724], [7.054, 9.508, 6.114], [6.495, 8.459, 10.25], [8.636, 2.658, 8.937], [7.621, 2.024, 15.218], [3.577, 5.791, 7.046], [1.814, 5.258, 16.291], [9.646, 9.429, 7.979], [1.666, 3.479, 5.119], [8.994, 7.846, 9.923], [0.365, 2.667, 7.218], [0.45, 7.569, 11.822], [1.911, 5.705, 10.938], [6.63, 6.561, 6.849], [2.725, 1.775, 6.741], [2.504, 6.864, 6.447], [7.392, 6.573, 8.294], [4.814, 8.79, 13.374], [1.426, 9.404, 14.99], [5.936, 9.839, 10.989], [6.426, 0.661, 8.422], [5.561, 0.361, 9.746], [8.346, 4.777, 11.115], [10.016, 9.482, 6.411], [9.395, 3.806, 5.347], [10.035, 2.025, 9.618], [7.373, 6.058, 10.729], [1.981, 6.836, 15.831], [0.58, 0.2, 6.228], [3.434, 8.125, 13.948], [1.262, 1.297, 7.231], [8.175, 3.65, 7.66], [7.003, 2.709, 5.42], [7.991, 3.47, 10.187], [4.501, 5.405, 10.584], [0.353, 3.848, 6.071], [1.536, 0.612, 8.659], [5.041, 6.431, 7.138], [1.246, 10.022, 18.022], [3.737, 4.37, 6.301], [0.568, 5.961, 11.794], [5.783, 1.675, 5.73], [3.136, 2.977, 5.736], [6.893, 0.171, 11.961], [4.432, 2.27, 5.002], [10.462, 4.816, 19.4], [7.929, 3.869, 6.073], [3.056, 4.968, 10.076], [0.6, 0.827, 9.948], [6.676, 9.743, 7.687], [6.801, 7.912, 5.944], [5.627, 1.62, 7.364], [6.175, 0.134, 5.288], [8.051, 3.141, 16.293], [0.434, 5.36, 6.688], [0.163, 8.031, 5.994], [10.225, 8.534, 9.199], [0.124, 9.765, 10.283], [9.861, 5.213, 10.897], [0.429, 5.334, 13.242], [0.928, 6.899, 6.9], [2.892, 5.455, 8.478], [7.207, 5.324, 5.962], [2.572, 8.258, 15.352], [2.587, 2.347, 11.685], [2.721, 3.351, 10.378], [1.828, 2.884, 13.04], [7.36, 9.135, 14.705], [1.777, 0.786, 21.937], [10.521, 8.891, 23.947], [7.032, 7.206, 20.278], [7.118, 8.461, 18.515], [3.524, 2.202, 22.42], [7.564, 0.444, 15.69], [9.079, 8.942, 13.869], [7.025, 0.832, 23.892], [3.565, 7.169, 20.269], [10.522, 7.451, 22.423], [10.545, 9.903, 20.231], [5.39, 9.959, 14.312], [8.827, 5.915, 19.886], [5.272, 8.565, 22.133], [6.989, 8.459, 16.449], [1.664, 0.692, 19.829], [4.018, 1.806, 12.205], [5.273, 10.038, 23.522], [8.784, 6.037, 21.938], [3.523, 0.833, 23.893], [8.77, 8.563, 22.136], [3.654, 8.404, 18.602], [2.188, 4.873, 17.89], [7.239, 4.772, 19.616], [7.019, 8.891, 23.95], [5.273, 3.316, 22.13], [7.025, 6.081, 23.892], [5.274, 4.788, 23.52], [1.756, 5.903, 19.773], [8.825, 9.691, 18.33], [10.526, 6.082, 23.897], [3.524, 6.083, 23.895], [3.524, 8.893, 23.948], [8.784, 0.785, 21.938], [1.776, 6.035, 21.938], [10.526, 0.831, 23.895], [1.635, 0.572, 16.36], [10.63, 1.955, 20.274], [8.774, 3.314, 22.135], [3.409, 4.667, 20.104], [8.864, 7.193, 18.366], [1.765, 7.483, 18.484], [1.773, 8.564, 22.136], [5.283, 7.188, 18.376], [10.458, 8.56, 18.782], [3.522, 7.453, 22.422], [7.021, 7.452, 22.423], [1.774, 10.038, 23.522], [8.462, 2.202, 13.833], [5.111, 4.422, 18.254], [3.46, 8.95, 16.534], [5.278, 0.789, 21.937], [10.525, 3.641, 23.944], [8.774, 10.037, 23.522], [7.022, 3.642, 23.946], [1.776, 3.314, 22.133], [1.776, 4.787, 23.522], [8.759, 0.607, 19.847], [3.526, 3.642, 23.947], [6.901, 1.925, 20.264], [5.323, 5.785, 19.782], [7.023, 2.204, 22.422], [10.55, 7.198, 20.355], [7.02, 9.929, 20.015], [8.777, 4.787, 23.522], [5.296, 11.068, 19.853], [3.51, 1.982, 20.268], [3.538, 3.29, 18.662], [10.525, 2.2, 22.42], [5.275, 6.038, 21.936], [3.398, 9.963, 19.834], [7.668, 4.409, 12.507], [5.998, 2.159, 14.833], [2.811, 4.354, 15.448], [5.084, 1.8, 18.162], [-0.08, 3.512, 14.246], [6.937, 3.115, 18.264], [6.081, 7.752, 13.496], [5.709, 5.806, 12.312], [5.34, 9.688, 18.282], [4.632, 9.24, 11.818], [10.475, 3.15, 17.837], [8.808, 1.968, 18.448], [6.483, 2.368, 12.572], [1.936, 1.983, 18.108], [3.773, 2.893, 14.299], [3.344, 1.234, 15.741], [5.217, 10.785, 16.355], [0.322, 9.331, 12.866], [5.144, 4.033, 13.155], [0.284, 4.704, 16.163]]}, "run_times": ["melt and quench of 2 cells with the learned potential PET-MAD, 64 runs (164 atoms): 1,919 to 4,267 s each on 4 vCPUs (AMD EPYC, Intel Xeon).", "r²SCAN relaxation in VASP, 128 runs (164 atoms): 941 to 3,904 s each on 16 vCPUs (AMD EPYC, Intel Xeon).", "HSE06 single point in VASP, 4 runs (164 atoms): 1,253 to 2,311 s each on 16 vCPUs (AMD EPYC, Intel Xeon)."]}